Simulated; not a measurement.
{"formula": "InGaSiF6", "space_group": "P3m1", "property": "spin–orbit splittings at the band edges", "method": {"name": "r²SCAN with spin–orbit coupling", "program": "our DFT code", "known_error": "In our tests on 11 semiconductors with no atom heavier than tellurium, r²SCAN's split-off energies were typically 5% under the measured ones (in Carrier and Wei, arXiv:cond-mat/0403409), while its gaps are usually too narrow, and its spin splittings have had only one test against measurement (Sakano et al., arXiv:1205.3005)."}, "notes": ["The bands, and so the gap, were made self-consistent with spin–orbit coupling, with no atom moved.", "The remaining notes are on the crystal's structure and ground state.", "The gap of a halide in r²SCAN is typically 25 to 35% too narrow, by our tests."], "structure": {"cell": {"a": 5.654, "c": 5.002}, "sites": [["In", "1a", 0, 0, 0], ["Ga", "1b", "1/3", "2/3", 0.4534], ["Si", "1c", "2/3", "1/3", 0.5932], ["F", "3d", 0.5236, 0.4764, 0.7876], ["F", "3d", 0.8091, 0.1909, 0.401]], "relaxed_in": "r²SCAN", "starting_structure": "a calculated one from the Alexandria database"}, "values": {"r²SCAN_gap_without_the_coupling_eV": 4.55, "r²SCAN_gap_with_the_coupling_eV": 4.49, "valence_top_at": "K", "conduction_bottom_at": "K", "valence_spin_splitting_meV": 5, "conduction_spin_splitting_meV": 87}, "ground_state": {"method": "r²SCAN", "program": "our DFT code", "energy_above_hull_meV_per_atom": 71, "magnetic_order": "none"}, "repeats": [{"of": "a study of the band edges with spin–orbit coupling", "report": ["VASP calculated the crystal again in r²SCAN with spin–orbit coupling, self-consistently and with no atom moved. VASP's levels were taken at the k-points of our DFT code's edges. The bands without the coupling are our DFT code's, and so is the finding of which levels have opposed spins.", "Band gap with the coupling: 4.49 eV, direct, at K.", "Without the coupling, neither edge is a threefold level that lies clear of the other bands, so no split-off energy is given.", "Spins at the valence edge: the band's two branches lie 4.9 meV apart. The edge is a valley away from the k-points at which time reversal makes them meet, so it has no linear coefficient.", "Spins at the conduction edge: the band's two branches lie 84 meV apart. The edge is a valley away from the k-points at which time reversal makes them meet, so it has no linear coefficient."]}], "notes_on_the_results": {"notes": ["Without the coupling, neither edge is a threefold level that lies clear of the other bands, so no split-off energy is given.", "Spins at the valence edge: the band's two branches lie 4.9 meV apart. The edge is a valley away from the k-points at which time reversal makes them meet, so it has no linear coefficient.", "Spins at the conduction edge: the band's two branches lie 87 meV apart, with their spins along [0 0 1]. The edge is a valley away from the k-points at which time reversal makes them meet, so it has no linear coefficient. Of such points the band comes nearest to the edge at L, 71 meV higher, near which its branches part by 2αk, with α of 0.24 eV Å roughly along [2 1 −2], 0.19 along [0 1 0], and next to nothing at right angles to both."]}, "run_times": {"this_property": ["Our DFT code, r²SCAN+SOC single point with band energies (9 atoms, 80 k-points, with a search for the band edges over many further k-points): 14 s on 16 vCPUs (AMD EPYC)."]}}